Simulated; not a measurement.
{"formula": "WCrRh6", "space_group": "P-6m2", "property": "electric field gradients and quadrupole couplings", "method": {"name": "r²SCAN", "program": "dft", "known_error": "In our tests on 74 crystals, none a known magnet or with a U, 83 quadrupole couplings lay typically 10% from the measured ones, but small ones can be far off, and in four salts with nearly degenerate d orbitals Fe's Mössbauer splittings were mostly 1.6 to 3 times too large."}, "notes": ["The gradients are for atoms at rest. Vzz is the tensor's principal value of largest size. A coupling is the size of eQVzz/h, for the isotope's tabulated quadrupole moment Q (Stone, IAEA, INDC(NDS)-0833, 2021). A site's number counts its element's sites in the structure's order.", "Spin–orbit coupling is left out, which can move the gradients at and beside W. In our tests it moved some heavy elements' by next to nothing, and Bi's in Bi₂Se₃ by over half.", "We haven't compared a gradient at W with measurement, so the known error doesn't cover it.", "The gradients are those of the magnetic state, whose order, uneven filling of the orbitals or slight distortion can give a site a gradient or an asymmetry that the structure's symmetry forbids. Where it makes a site's atoms differ, the largest is given. An NQR line leaves out the hyperfine field of that order, which would split it.", "The remaining notes are on the crystal's structure and ground state.", "r²SCAN puts the magnetic metals Cr, Fe and Co too low in energy beside many of their compounds, so one that has been made can seem unstable, most of all where that element is among its competing phases.", "r²SCAN can give a metal moments that are too large, or that the real one lacks, and can choose the wrong order."], "caution": "Some of these results are doubtful; see the notes after them.", "values": {"sites": {"W": {"Vzz_1e21_V_per_m2": -4.12, "asymmetry": 0.0}, "Cr": {"Vzz_1e21_V_per_m2": -0.09, "asymmetry": 0.0, "Vzz_axis": "along c", "isotope": "53Cr", "quadrupole_coupling_size_MHz": 0.311, "highest_NQR_line_MHz": 0.155}, "Rh1": {"Vzz_1e21_V_per_m2": 1.48, "asymmetry": 0.7}, "Rh2": {"Vzz_1e21_V_per_m2": -1.17, "asymmetry": 0.06}}}, "structure": {"cell": {"a": 5.438, "c": 4.315}, "sites": [["W", "1a", 0, 0, 0], ["Cr", "1d", "1/3", "2/3", 0.5], ["Rh", "3j", 0.4982, 0.5018, 0], ["Rh", "3k", 0.8327, 0.1673, 0.5]], "relaxed_in": "r²SCAN", "starting_structure": "a calculated one from the Open Quantum Materials Database"}, "ground_state": {"method": "r²SCAN", "program": "dft", "energy_above_hull_meV_per_atom": 9, "magnetic_order": "antiferromagnetic"}, "notes_on_the_results": {"notes": ["At Cr, a coarser mesh of k-points changes the gradient by 40%.", "By Löwdin's projections, Cr's d orbitals hold 4.94 electrons, and dxy + dx²−y² − (dxz + dyz)/2 − dz² is +0.01, with z along the axis of Vzz. These counts move charge from anions to cations, so they compare only between sites with like neighbours, and to about 0.03 electron. A positive imbalance makes Vzz more positive, but uneven p orbitals, which aren't counted, often outweigh it.", "At W, Rh1 and Rh2, a coarser mesh of k-points may change the gradient by up to a quarter, or by 0.04 × 10²¹ V/m² where it is small."]}, "run_times": {"this_property": ["r²SCAN single point with electric field gradients, 2 runs (16 atoms, spin-polarised): 36 s (486 k-points) and 50 s (1,152 k-points) on 16 vCPUs (AMD EPYC).", "r²SCAN single point (16 atoms, 486 k-points, spin-polarised): 42 s on 16 vCPUs (AMD EPYC).", "Together these used 34 vCPU-minutes."]}}